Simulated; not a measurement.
{"formula": "C10H8Br2Cl2N2Pt", "space_group": "P-1", "property": "orbital make-up of the electronic states", "method": {"name": "r²SCAN+rVV10, with Löwdin's projections of the states", "program": "our DFT code", "known_error": "In our tests on 61 crystals, our DFT code and VASP agreed within 0.05 eV on a centre and 1 point on a share nine times in ten, but another choice of orbitals often changes a share by 10 to 60% of itself, and typically moves a centre by 0.1 eV, or by 0.3 for an early metal's d and 0.7 for a metal's p."}, "notes": ["Our DFT code projects the states on free atoms' orbitals, made orthogonal by Löwdin's method, and our own script averages over energy, so counts and shares are approximate.", "A shell's centre is the mean energy of the middle 80% of its filled states, over all its element's atoms, and its marks are the means around their 10% and 90% points. Its count includes its share of the bonds, so a formally empty shell has one too.", "Energies are from the valence-band top, and states are counted down to −12 eV. A shell may have gaps between its marks, so its centre is a mean and needn't be a level. Weight in a distant band can pull a mark far out, and the centre too.", "The shares of the highest filled and the lowest empty state are means over any states that are degenerate with them. Those within 0.3 eV can differ, since a flatter band nearby can outweigh that state.", "The rest of the states lies in shells that aren't named, such as most elements' outer s, or in no orbital, as between the atoms. Most metals' empty p shells aren't projected on, so their neighbours' counts and shares take in part of that weight.", "These states are calculated without spin–orbit coupling, which would split Br 4p and Pt 5d.", "The remaining notes are on the crystal's structure and ground state.", "In a crystal of molecules, the gap in r²SCAN+rVV10 was typically 35 to 45% narrower than by G₀W₀ in our tests.", "With spin–orbit coupling a gap in r²SCAN+rVV10 is usually too narrow, so it needn't be nearer the real one than the gap without."], "caution": "Some of these results are doubtful; see the notes after them.", "structure": {"cell": {"a": 3.879, "b": 12.269, "c": 13.59, "alpha": 89.67, "beta": 83.85, "gamma": 83.33}, "sites": [["N", "2i", 0.0381, 0.9564, 0.1415], ["N", "2i", 0.3507, 0.5338, 0.6441], ["H", "2i", 0.0429, 0.5938, 0.9204], ["H", "2i", 0.0491, 0.6768, 0.612], ["H", "2i", 0.0979, 0.8743, 0.4146], ["H", "2i", 0.1277, 0.2483, 0.7024], ["H", "2i", 0.1559, 0.2783, 0.2107], ["H", "2i", 0.1624, 0.1895, 0.8781], ["H", "2i", 0.2426, 0.0989, 0.1721], ["H", "2i", 0.3629, 0.6074, 0.312], ["Pt", "1a", 0, 0, 0], ["Pt", "1h", 0.5, 0.5, 0.5], ["C", "2i", 0.021, 0.6483, 0.7699], ["C", "2i", 0.0414, 0.171, 0.7277], ["C", "2i", 0.0634, 0.1394, 0.8249], ["C", "2i", 0.0812, 0.8976, 0.3381], ["C", "2i", 0.1301, 0.5771, 0.843], ["C", "2i", 0.133, 0.6248, 0.6714], ["C", "2i", 0.1593, 0.024, 0.2037], ["C", "2i", 0.1784, 0.9968, 0.302], ["C", "2i", 0.3526, 0.4838, 0.8131], ["C", "2i", 0.4622, 0.4642, 0.7138], ["Br", "2i", 0.3243, 0.1011, 0.3854], ["Br", "2i", 0.4897, 0.6214, 0.0946], ["Cl", "2i", 0.2616, 0.8278, 0.9482], ["Cl", "2i", 0.3934, 0.3204, 0.5273]], "relaxed_in": "r²SCAN+rVV10", "starting_structure": "a measured one from the Crystallography Open Database"}, "values": {"filled_shells": {"N 2p": {"electrons_per_atom": 3.4, "centre_eV": -6.21, "lower_mark_eV": -10.7, "upper_mark_eV": -3.0}, "H 1s": {"electrons_per_atom": 0.7, "centre_eV": -6.69, "lower_mark_eV": -10.5, "upper_mark_eV": -4.2}, "Pt 5d": {"electrons_per_atom": 8.5, "centre_eV": -1.78, "lower_mark_eV": -5.4, "upper_mark_eV": -0.2}, "C 2p": {"electrons_per_atom": 2.7, "centre_eV": -5.78, "lower_mark_eV": -10.4, "upper_mark_eV": -2.0}, "Br 4p": {"electrons_per_atom": 5.0, "centre_eV": -3.08, "lower_mark_eV": -6.2, "upper_mark_eV": -1.5}, "Cl 3p": {"electrons_per_atom": 5.5, "centre_eV": -2.35, "lower_mark_eV": -4.6, "upper_mark_eV": -0.5}}, "shares_within_0.3_eV_of_the_valence_band_top_percent": {"Pt 5d": 60, "Cl 3p": 35, "C 2p": 1, "the rest": 4}, "shares_within_0.3_eV_of_the_conduction_band_bottom_percent": {"C 2p": 68, "N 2p": 23, "Pt 5d": 1, "Cl 3p": 1, "Br 4p": 1, "the rest": 6}, "shares_of_the_highest_filled_state_percent": {"Pt 5d": 76, "Cl 3p": 8, "N 2p": 2, "C 2p": 1, "the rest": 13}, "shares_of_the_lowest_empty_state_percent": {"C 2p": 65, "N 2p": 24, "Pt 5d": 2, "Cl 3p": 1, "the rest": 7}}, "ground_state": {"method": "r²SCAN+rVV10", "program": "our DFT code", "energy_above_hull_meV_per_atom": 288, "magnetic_order": "none"}, "notes_on_the_results": {"notes": ["What a shell has below the lowest energy that is counted, as in the 2s bands of N, O and F, is left out, so its count can be short. That limit may run through a band here, so the marks and centres of N 2p, H 1s and C 2p may depend on it."]}, "run_times": {"this_property": ["Our DFT code, r²SCAN+rVV10 single point with density of states (50 atoms, 63 k-points, 300-point k-mesh for the density of states): 2.8 min on 16 vCPUs (Intel Xeon)."]}}